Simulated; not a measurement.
{"material": "NbPd2", "space_group": "Immm (71)", "method": "Plane-wave PAW DFT in our DFT code, on a perfect, fully ordered crystal, which may really be disordered, or stable only at another pressure or temperature. The main method, r²SCAN, relaxed it at 0 K within its space group, and searched its primitive cell for a lower electronic or magnetic state. Its Fermi surface is in r²SCAN, PBEsol, LAK (the meta-GGA of Lebeda, Aschebrock and Kümmel), HSE06 and r²SCAN with spin–orbit coupling, all from that structure and any moments, with no further search. Spin–orbit coupling is left out unless it's named. The interpolated bands were cut into sheets at a row of energies, for a thermal mean at 295 K, and Chambers's formula was summed over the electrons' semiclassical orbits on them, without magnetic breakdown. Except in any section on phonons, the scattering isn't calculated. Every state is assumed to have either the same mean free path λ or the same relaxation time, whose size then cancels from the weak-field Hall coefficient.", "definitions": "The Hall tensor R is that of E = (R B) × J, and is negative for electrons. Its mean is a third of its trace. The Hall density is 1/|eR|, from that mean, and counts the carriers only for a single round pocket. ρλ is the resistivity times an equal path, and its mean is that of the mean conductivity. The Hall mobility is the size of the mean R over the mean resistivity, so in an anisotropic metal it mixes directions. It's left out where the anisotropy is extreme, or puts it above the mobility for every choice of axes. The ballistic conductance is per area of the named plane. x lies along a, y in the plane of a and b, and z at right angles to both.", "tests": "Our tests, as shares of a Hall tensor's largest component (or of 0.5e-10 m³/C, if that is more), for assumed scattering: in the main method, finer meshes and sheets moved about 4,000 metals' tensors at 0 K by a median 0.3%, about one in 100 by over 10%, and the worst by 56%. Our own sum over the triangles stands in for the orbits where the usual sheets failed, where ρλ differs over tenfold between directions, or where the tensors at 0 and 295 K lie very far apart. In PBEsol, VASP with BoltzTraP2 repeated 131 cells of up to 8 atoms within a median 2.5% for equal paths and 5% for equal times, though a tenth were over about 20% off, and the worst 73%. The finer settings moved the mean transverse magnetoresistance at 100 T nm by a median 0.3% of itself and up to 20%, where it's over 0.001%. HSE06's k-mesh is twice as coarse as the others', and neither it nor the phonons' meshes were tested.", "lab_check": "Our Hall coefficients missed their lab check, which was fixed beforehand for equal paths. In 15 nonmagnetic compounds at room temperature, two of them silicides and none an aluminide, the main method's differed from the measured ones by a median 59%, with one sign wrong, and 5 of 14 elements' signs were wrong too. For equal times the compounds' differed by 57%, with no sign wrong. With the phonons' own scattering they differed by 39%, with no sign wrong, in the 14 that gave a value. Most of the measurements are of films or were read off figures, and three doubtful ones were left out. Other studies of three of our worst misses, which we looked for only afterwards, differ from those used by up to tenfold and lie nearer to ours, so these figures may overstate our errors up to twofold.", "series": ["The Nb–Pd system: Hall coefficients"], "doubts": ["Some of these results are doubtful; see the notes after them."], "with_the_phonons'_scattering": {"method": "The linearised Boltzmann equation was solved at 295 K, at each functional's own 0 K lattice and without spin–orbit coupling, with harmonic phonons and their couplings from density-functional perturbation theory. It leaves out thermal expansion, anharmonicity, defects and all other scattering. The mean free path is ρλ over the resistivity, averaged over three axes.", "by_method": {"r²SCAN": {"Hall_coefficient_1e-10_m3_C": {"field along a": 0.54, "field along b": -0.383, "field along c": 1.25, "mean": 0.468}, "resistivity_uohm_cm": {"along a": 9.85, "along b": 10.5, "along c": 20.5, "mean": 12.2}, "mean_free_path_nm": 7.11, "Hall_mobility_cm2_V_s": 3.8, "cell_lengths_A": [2.829, 3.928, 8.413]}, "PBEsol": {"Hall_coefficient_1e-10_m3_C": {"field along a": 0.958, "field along b": -0.364, "field along c": 1.15, "mean": 0.582}, "resistivity_uohm_cm": {"along a": 8.5, "along b": 9.46, "along c": 19.3, "mean": 10.9}, "mean_free_path_nm": 7.71, "Hall_mobility_cm2_V_s": 5.3, "cell_lengths_A": [2.804, 3.911, 8.348]}, "RPBE": {"Hall_coefficient_1e-10_m3_C": {"field along a": 0.764, "field along b": -0.404, "field along c": 1.16, "mean": 0.508}, "resistivity_uohm_cm": {"along a": 11.2, "along b": 11.8, "along c": 22.7, "mean": 13.8}, "mean_free_path_nm": 6.59, "Hall_mobility_cm2_V_s": 3.7, "cell_lengths_A": [2.873, 3.971, 8.53]}}, "the_resistivity's_lab_check": "This method missed its lab check. At room temperature the main method differed from the measured phonon-limited resistivities of 10 compounds by a factor of 1.6 on average (7 too low). Studies of one compound can differ by 70%. It differed from 16 less certain values, most of which include defects' resistance, by a factor of 1.9 on average (15 too low)."}, "Hall_coefficient_at_295_K_for_assumed_scattering_1e-10_m3_C": {"r²SCAN": {"equal_mean_free_paths": {"field along a": -0.4, "field along b": -1.07, "field along c": 0.833, "mean": -0.214}, "equal_relaxation_times": {"field along a": -0.005, "field along b": -1.32, "field along c": 0.432, "mean": -0.298}}, "PBEsol": {"equal_mean_free_paths": {"field along a": 0.007, "field along b": -0.994, "field along c": 0.787, "mean": -0.067}, "equal_relaxation_times": {"field along a": 0.425, "field along b": -1.31, "field along c": 0.38, "mean": -0.167}}, "LAK": {"equal_mean_free_paths": {"field along a": -0.98, "field along b": -1.15, "field along c": 1.02, "mean": -0.371}, "equal_relaxation_times": {"field along a": -0.487, "field along b": -1.37, "field along c": 0.521, "mean": -0.446}}, "HSE06": {"equal_mean_free_paths": {"field along a": -0.828, "field along b": -1.29, "field along c": 1.0, "mean": -0.374}, "equal_relaxation_times": {"field along a": -0.244, "field along b": -1.38, "field along c": 0.489, "mean": -0.377}}, "r²SCAN with spin–orbit coupling": {"equal_mean_free_paths": {"field along a": -0.359, "field along b": -1.11, "field along c": 0.847, "mean": -0.206}, "equal_relaxation_times": {"field along a": 0.06, "field along b": -1.32, "field along c": 0.456, "mean": -0.268}}}, "its_mean_for_equal_paths": {"sign": "All 5 methods with a value have it negative, though they share that assumption.", "range_across_methods_1e-10_m3_C": 0.307, "as_percent_of_their_mean_size": 120.0}, "by_band_in_r²SCAN_for_equal_paths": {"about": "The bands near the Fermi level, upwards in energy, but for those with next to no part. Two that a screw axis sticks together on a face of the zone count as one.", "bands": [{"percent_of_the_conductivity": 7.1, "part_of_the_mean_Hall_coefficient_1e-10_m3_C": 0.305}, {"percent_of_the_conductivity": 19.8, "part_of_the_mean_Hall_coefficient_1e-10_m3_C": 0.307}, {"percent_of_the_conductivity": 43.6, "part_of_the_mean_Hall_coefficient_1e-10_m3_C": 0.045}, {"percent_of_the_conductivity": 29.4, "part_of_the_mean_Hall_coefficient_1e-10_m3_C": -0.872}]}, "magnetoresistance": {"about": "The rise of the resistivity in a field, in % and to no finer than 0.001, for equal paths. It depends only on the field times the path. A mean is over fields and currents along x, y and z. These values have no lab check.", "transverse_mean": {"r²SCAN": {"100 T nm": 0.44, "1000 T nm": 17.0}, "PBEsol": {"100 T nm": 0.43, "1000 T nm": 18.0}, "LAK": {"100 T nm": 0.44, "1000 T nm": 16.0}, "HSE06": {"100 T nm": 0.46, "1000 T nm": 16.0}, "r²SCAN with spin–orbit coupling": {"100 T nm": 0.41, "1000 T nm": 17.0}}, "longitudinal_mean": {"r²SCAN": {"100 T nm": 0.4, "1000 T nm": 13.0}, "PBEsol": {"100 T nm": 0.41, "1000 T nm": 14.0}, "LAK": {"100 T nm": 0.37, "1000 T nm": 11.0}, "HSE06": {"100 T nm": 0.38, "1000 T nm": 11.0}, "r²SCAN with spin–orbit coupling": {"100 T nm": 0.38, "1000 T nm": 13.0}}, "in_r²SCAN_at_100_T_nm": {"field along x": {"current along x": 0.18, "current along y": 0.17, "current along z": 0.43}, "field along y": {"current along x": 0.31, "current along y": 0.33, "current along z": 0.55}, "field along z": {"current along x": 0.61, "current along y": 0.59, "current along z": 0.7}}}, "Fermi_surface": {"r²SCAN": {"rho_lambda_1e-16_ohm_m2": {"along a": 6.08, "along b": 8.04, "along c": 15.4, "mean": 8.48}, "mean_speed_1e5_m_s": 6.21, "ballistic_conductance_1e15_S_m2": {"(001)": 0.592, "(100)": 1.06, "(010)": 0.92, "(110)": 1.03, "(101)": 1.04, "(011)": 0.871, "(111)": 1.01}}, "PBEsol": {"rho_lambda_1e-16_ohm_m2": {"along a": 5.96, "along b": 7.92, "along c": 15.9, "mean": 8.4}, "mean_speed_1e5_m_s": 5.91, "ballistic_conductance_1e15_S_m2": {"(001)": 0.588, "(100)": 1.08, "(010)": 0.934, "(110)": 1.05, "(101)": 1.06, "(011)": 0.88, "(111)": 1.02}}, "LAK": {"rho_lambda_1e-16_ohm_m2": {"along a": 6.19, "along b": 8.23, "along c": 15.2, "mean": 8.6}, "mean_speed_1e5_m_s": 6.33, "ballistic_conductance_1e15_S_m2": {"(001)": 0.588, "(100)": 1.04, "(010)": 0.899, "(110)": 1.01, "(101)": 1.02, "(011)": 0.855, "(111)": 0.993}}, "HSE06": {"rho_lambda_1e-16_ohm_m2": {"along a": 6.37, "along b": 8.3, "along c": 15.4, "mean": 8.76}, "mean_speed_1e5_m_s": 7.31, "ballistic_conductance_1e15_S_m2": {"(001)": 0.577, "(100)": 1.01, "(010)": 0.888, "(110)": 0.993, "(101)": 0.999, "(011)": 0.844, "(111)": 0.974}}, "r²SCAN with spin–orbit coupling": {"rho_lambda_1e-16_ohm_m2": {"along a": 6.1, "along b": 8.02, "along c": 15.7, "mean": 8.51}, "mean_speed_1e5_m_s": 6.16, "ballistic_conductance_1e15_S_m2": {"(001)": 0.585, "(100)": 1.06, "(010)": 0.92, "(110)": 1.03, "(101)": 1.04, "(011)": 0.871, "(111)": 1.01}}}, "at_0_K": {"Hall_coefficient_1e-10_m3_C": {"r²SCAN": {"equal_mean_free_paths": {"field along a": -0.365, "field along b": -1.14, "field along c": 0.752, "mean": -0.251}, "equal_relaxation_times": {"field along a": -0.017, "field along b": -1.38, "field along c": 0.398, "mean": -0.333}}}, "largest_change_of_a_component_with_finer_meshes_and_sheets_in_r²SCAN": {"equal_mean_free_paths": {"1e-10_m3_C": 0.002, "percent_of_the_largest_component": 0.2}, "equal_relaxation_times": {"1e-10_m3_C": 0.002, "percent_of_the_largest_component": 0.2}}}, "copper_calculated_likewise": {"Hall_coefficient_at_295_K_1e-10_m3_C": {"with_the_phonons'_scattering": {"r²SCAN": -0.399, "PBEsol": -0.389, "RPBE": -0.477}, "equal_mean_free_paths": {"r²SCAN": -0.357, "PBEsol": -0.358, "LAK": -0.35, "HSE06": -0.375}, "equal_relaxation_times": {"r²SCAN": -0.452, "PBEsol": -0.453, "LAK": -0.444, "HSE06": -0.472}}, "transverse_magnetoresistance_at_100_T_nm_percent": {"r²SCAN": 0.027, "PBEsol": 0.027, "LAK": 0.027, "HSE06": 0.028}}, "structure_in_r²SCAN": {"conventional_cell": {"lengths_A": [2.8291, 3.928, 8.4125], "angles_deg": [90.0, 90.0, 90.0]}, "primitive_vectors_A": [[-1.4146, 1.964, 4.2063], [1.4146, -1.964, 4.2063], [1.4146, 1.964, -4.2063]], "fractional_sites": [["Nb", 0.0, 0.0, 0.0], ["Pd", 0.3336, 0.3336, 0.0], ["Pd", 0.6664, 0.6664, 0.0]]}, "notes_on_the_results": {"doubts": ["The mean Hall coefficient's sign depends on the scattering: r²SCAN's for equal paths is the opposite of that for the phonons' own scattering in r²SCAN, PBEsol and RPBE, and so may be wrong.", "In r²SCAN its bands' parts of the mean Hall coefficient for equal paths nearly cancel, so unequal scattering could change even its sign.", "In r²SCAN its ρλ differs 2.5-fold between directions, so a polycrystal's Hall coefficient can lie far from this mean."]}, "run_times": ["r²SCAN relaxation of the crystal, with a search for lower electronic states, in our DFT code (3 atoms): 532 s on 32 vCPUs (Intel Xeon).", "r²SCAN Fermi sheets at 295 K, with their orbits in a magnetic field, in our DFT code (3 atoms): 233 s on 16 vCPUs (AMD EPYC).", "r²SCAN Fermi sheets at 0 K, with their orbits in a magnetic field, in our DFT code, 2 runs (3 atoms): 59 to 60 s each on 16 vCPUs (AMD EPYC, Intel Xeon).", "PBEsol Fermi sheets at 295 K, with their orbits in a magnetic field, in our DFT code (3 atoms): 104 s on 16 vCPUs (AMD EPYC).", "LAK Fermi sheets at 295 K, with their orbits in a magnetic field, in our DFT code (3 atoms): 123 s on 16 vCPUs (Intel Xeon).", "HSE06 Fermi sheets at 295 K, with their orbits in a magnetic field, in our DFT code (3 atoms): 144 s on 16 vCPUs (AMD EPYC).", "r²SCAN with spin–orbit coupling Fermi sheets at 295 K, with their orbits in a magnetic field, in our DFT code (3 atoms): 260 s on 16 vCPUs (AMD EPYC).", "r²SCAN phonons and their Hall coefficient, in our DFT code (3 atoms): 1,893 s on 32 vCPUs (AMD EPYC).", "PBEsol relaxation of the crystal, with a search for lower electronic states, in our DFT code (3 atoms): 425 s on 32 vCPUs (AMD EPYC 9755).", "PBEsol phonons and their Hall coefficient, in our DFT code (3 atoms): 1,286 s on 32 vCPUs (Intel Xeon).", "RPBE relaxation of the crystal, with a search for lower electronic states, in our DFT code (3 atoms): 474 s on 32 vCPUs (AMD EPYC 9755).", "RPBE phonons and their Hall coefficient, in our DFT code (3 atoms): 1,585 s on 32 vCPUs (AMD EPYC)."]}